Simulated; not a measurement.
{"formula": "Pd3Pt3Ag2", "space_group": "C2/m", "property": "plasma frequency and Fermi velocity", "method": {"name": "r²SCAN", "program": "The DFT code and BoltzTraP2 26.3.1", "known_error": "In our tests on 28 metals, its plasma frequencies missed the measured ones by 13% in the median and were mostly too high, most of all in the magnets Fe and FeSn, at 1.7 and 2.6 times the measured."}, "notes": ["BoltzTraP2 interpolated the bands from 9614 irreducible k-points. The sums over the Fermi surface are at 300 K, without spin–orbit coupling. The plasma frequency is Drude's, unscreened. All electrons are taken to have one mean free path λ, which isn't calculated. Correlations that make electrons heavier are left out."], "values": {"plasma_frequency_eV": 4.11, "rms_fermi_velocity_1e5_m_per_s": 2.86, "resistivity_times_mean_free_path_1e-16_ohm_m2": 10.1, "lowest_plasma_frequency_eV": 3.8, "highest_plasma_frequency_eV": 4.57, "resistivity_times_mean_free_path_along_best_axis_1e-16_ohm_m2": 8.67, "resistivity_times_mean_free_path_along_worst_axis_1e-16_ohm_m2": 12.0}, "structure": {"cell": {"a": 5.556, "b": 11.144, "c": 4.869, "beta": 124.31}, "sites": [["Pd", "2a", 0, 0, 0], ["Pd", "4h", 0, 0.1259, 0.5], ["Pt", "2b", 0, 0.5, 0], ["Pt", "4h", 0, 0.3816, 0.5], ["Ag", "4g", 0, 0.2497, 0]], "relaxed_in": "r²SCAN", "starting_structure": "a calculated one from the Alexandria database"}, "ground_state": {"method": "r²SCAN", "program": "dft", "energy_above_hull_meV_per_atom": 45, "magnetic_order": "none"}, "notes_on_the_results": {"notes": ["The plasma frequency is 4.57 eV at 7° from a, 3.91 along b and 3.80 at 7° from the normal to the ab plane, with a root mean square of 4.11. On their own k-mesh, these sums have 1.23 states per eV and atom at the Fermi level.", "The resistivity times λ is 8.67 × 10⁻¹⁶ Ω m² at 3° from a, 10.1 at 3° from the normal to the ab plane and 12.0 along b, with a harmonic mean of 10.1."]}, "run_times": {"this_property": ["r²SCAN single point with band energies, 21 runs (8 atoms, 384 k-points): from 14 s (bands at 172 k-points) to 26 s (bands at 1,069 k-points) on 16 vCPUs (AMD EPYC), summing to 6.8 min.", "BoltzTraP2, band interpolation and Boltzmann transport, 3 runs (8 atoms, 9 bands): from 9 s (172 irreducible k-points) to 18 s (1,285 irreducible k-points) on 4 vCPUs (Intel Xeon), summing to 39 s.", "BoltzTraP2, band interpolation and Boltzmann transport, 2 runs (8 atoms, 9 bands): 30 s (3,274 irreducible k-points) and 4.5 min (9,614 irreducible k-points) on 32 vCPUs.", "Together these used 4.5 vCPU-hours."]}}